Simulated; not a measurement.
{"formula": "La5Ir4Sn10", "space_group": "P4/mbm", "property": "surface energy and work function", "of": {"face": "(1 1 0)", "terminations": ["2 Sn, with 2 La at 0.44 Å beneath it as cut", "La, with 4 Sn at 0.18 Å beneath it as cut"]}, "method": {"name": "r²SCAN on a slab", "program": "dft", "known_error": "In our r²SCAN tests, work functions were 0.2 eV too low on average and up to 0.7 (37 faces of 16 crystals), and five elements' mean surface energies within 21% of measurement; compounds' are untested."}, "notes": ["The surface stress is rough: in our test on one face of a metal, it went from 0.8 to 1.9 N/m with the mesh and the thickness.", "The cut breaks 19.0 La–Sn (3.31 to 3.64 Å), 8.4 Sn–Sn (3.28 to 3.29 Å), 4.2 Ir–Sn (2.67 to 2.75 Å), 4.2 La–Ir (3.50 Å) and 2.1 La–La (4.26 Å) bonds per nm², for the two new faces together.", "The slab's two sides differ, so its energy and stress are their means, and any pair of numbers is in the order of the terminations.", "The slab is bare and stoichiometric. A learned potential (PET-OMat) chose its cut and starting positions, from which r²SCAN relaxed it, with its middle held. A reconstruction may have been missed, and no other thickness was tried.", "The values leave out spin–orbit coupling."], "structure": {"cell": {"a": 14.196, "c": 4.719}, "sites": [["La", "2a", 0, 0, 0], ["La", "4h", 0.1109, 0.6109, 0.5], ["La", "4h", 0.3229, 0.8229, 0.5], ["Ir", "8i", 0.0272, 0.2453, 0], ["Sn", "4g", 0.4295, 0.9295, 0], ["Sn", "8i", 0.1546, 0.8015, 0], ["Sn", "8j", 0.0018, 0.1636, 0.5]], "relaxed_in": "r²SCAN", "starting_structure": "a calculated one from the Materials Project", "slab": {"atoms": 76, "thickness_A": 20.1, "surface_cell": {"a": 4.72, "b": 20.08, "gamma": 90.0}}}, "values": {"mean_surface_energy_J_per_m2": 1.15, "work_function_eV": [3.86, 3.79], "mean_tensile_surface_stress_averaged_over_directions_N_per_m": 1.8, "outer_atoms_move_out_from_slab_middle_A": [{"Sn": -0.04}, {"La": -0.04}]}, "ground_state": {"method": "r²SCAN", "program": "dft", "energy_above_hull_meV_per_atom": 12, "magnetic_order": "none"}, "notes_on_the_results": {"notes": ["Another cut of this face gives 1.07 J/m²."]}, "run_times": {"this_property": ["The learned potential PET-OMat, first guess at the structure, which DFT may not use (38 atoms): 10 s on 4 vCPUs (Intel Xeon).", "The learned potential PET-OMat, screening and relaxations of candidate slabs, 4 runs: from 2.4 min (at most 112 atoms, 1 face) to 3.4 min (at most 144 atoms, 4 faces) on 16 vCPUs (AMD EPYC), summing to 11 min.", "r²SCAN relaxation in a fixed cell, 7 runs (cell with vacuum): from 2.1 min (76 atoms, 16 k-points, 6 steps) to 16 min (76 atoms, 16 k-points, 11 steps) on 16 vCPUs (AMD EPYC), summing to 51 min.", "r²SCAN single point, 12 runs: from 2.1 min (38 atoms, 252 k-points) to 6.3 min (76 atoms, 24 k-points, cell with vacuum) on 16 vCPUs (AMD EPYC), summing to 46 min.", "Together these used 29 vCPU-hours.", "These runs were for 7 cuts of its faces together."]}}